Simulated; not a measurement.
{"formula": "Ca2La2Rh", "space_group": "P4/mmm", "property": "orbital make-up of the electronic states", "method": {"name": "r²SCAN, with Löwdin's projections of the states", "program": "our DFT code", "known_error": "In our tests on 61 crystals, our DFT code and VASP agreed within 0.05 eV on a centre and 1 point on a share nine times in ten, but another choice of orbitals often changes a share by 10 to 60% of itself, and typically moves a centre by 0.1 eV, or by 0.3 for an early metal's d and 0.7 for a metal's p."}, "notes": ["Our DFT code projects the states on free atoms' orbitals, made orthogonal by Löwdin's method, and our own script averages over energy, so counts and shares are approximate.", "A shell's centre is the mean energy of the middle 80% of its filled states, over all its element's atoms, and its marks are the means around their 10% and 90% points. Its count includes its share of the bonds, so a formally empty shell has one too.", "Energies are from the Fermi level, and states are counted down to −12 eV, or −17 for La 5d. A shell may have gaps between its marks, so its centre is a mean and needn't be a level. Weight in a distant band can pull a mark far out, and the centre too.", "Densities of states are of both spins, and are converged to about 5%, except beside narrow peaks and in dips. Those at the Fermi level are averaged over about 0.1 eV, so beside a steep edge they take in its tail.", "The rest of the states lies in shells that aren't named, such as most elements' outer s, or in no orbital, as between the atoms. Most metals' empty p shells aren't projected on, so their neighbours' counts and shares take in part of that weight.", "The empty d shell of Ca is projected on for the shares, and not for the counts.", "The d shells of Ca and La are wide enough to take in part of the neighbours' states, so their weight in the filled states and at the Fermi level can be too high.", "The f shell of La is empty in the free atom, so its count is mixed in from other states, and its weight in the filled states and at the Fermi level depends much on the projection."], "values": {"filled_shells": {"La 5d": {"electrons_per_atom": 2.3, "centre_eV": -1.49, "lower_mark_eV": -3.2, "upper_mark_eV": -0.2}, "La 4f": {"electrons_per_atom": 0.2, "centre_eV": -1.92, "lower_mark_eV": -3.1, "upper_mark_eV": -0.2}, "Rh 4d": {"electrons_per_atom": 8.4, "centre_eV": -2.86, "lower_mark_eV": -3.4, "upper_mark_eV": -2.1}}, "states_at_the_fermi_level_per_eV_per_atom": 0.86, "mean_states_per_eV_per_atom_in_ranges_from_the_fermi_level": {"−1.5 to 0 eV": 0.74, "−0.3 to 0 eV": 0.8, "0 to 0.3 eV": 1.04, "0 to 1.5 eV": 1.46}, "shares_at_the_fermi_level_percent": {"La 5d": 52, "Ca 3d": 21, "La 4f": 4, "Rh 4d": 3, "the rest": 20}, "states_at_the_fermi_level_per_eV_per_atom_of_its_element": {"Ca 3d": 0.45, "La 5d": 1.11, "La 4f": 0.088, "Rh 4d": 0.14}}, "structure": {"cell": {"a": 5.569, "c": 5.934}, "sites": [["Ca", "1a", 0, 0, 0], ["Ca", "1c", 0.5, 0.5, 0], ["La", "2e", 0, 0.5, 0.5], ["Rh", "1b", 0, 0, 0.5]], "relaxed_in": "r²SCAN", "starting_structure": "a calculated one from the Alexandria database"}, "ground_state": {"method": "r²SCAN", "program": "our DFT code", "energy_above_hull_meV_per_atom": 40, "magnetic_order": "none"}, "notes_on_the_results": {"notes": ["Within 1.5 eV of the Fermi level the density of states, per eV and atom and averaged over about 0.1 eV, is highest (2.43) at +1.35 eV. Within 1.5 eV of the Fermi level it is lowest (0.42) at −1.30 eV."]}, "run_times": {"this_property": ["Our DFT code, r²SCAN single point with density of states, 2 runs (5 atoms, 294 k-points, 1,584-point k-mesh for the density of states): 35 to 43 s each on 4 vCPUs (AMD EPYC).", "Of these, the runs added for the analysis of the shells (methods run: r²SCAN) used 2.9 vCPU-minutes.", "Of these, the runs added for the analysis of the Fermi level (methods run: r²SCAN) used 2.3 vCPU-minutes.", "A calculation may also rest on runs that weren't added for it."]}}